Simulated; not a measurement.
{"material": "amorphous Si₅₂B₃₀Ca₁₀La₈ oxide", "nominal_atomic_percent": {"B": 11.07, "Ca": 3.69, "La": 2.95, "O": 63.1, "Si": 19.19}, "how_its_cells_were_made": "The learned potential PET-MAD-S 1.6 cooled 6 melts of about 99 atoms (starting temperature 4000 to 4400 K) at 110 to 120 K/ps, with its pressure corrected to DFT's, to 45% of their starting temperature, and then to 300 K in a few ps. VASP, in r²SCAN+rVV10 without spin, then relaxed each glass's atoms and volume at 0 K. Springs kept the hot anions from pairing. So fast a quench leaves more disorder than a real glass has, and the composition may really crystallise or unmix.", "caution": "Some of these results are doubtful; see the notes after them.", "cells": 6, "density": {"method": "The volume that VASP's r²SCAN+rVV10 gave after the learned potential's quench.", "known_error": "It was 4% from the measured density (root mean square) in 45 oxide glasses and dense films.", "g_per_cm3": 2.67}, "thermal_conductivity": {"method": "Calculated by the harmonic theory of Allen and Feldman, in r²SCAN+rVV10 without spin, by our plane-wave PAW DFT code. That relaxed each cell's atoms again at its volume, to 0.003 eV/Å, and found its force constants by perturbation theory, at 500 eV and Γ. They were interpolated to 4×4×4 wavevectors, with the long-ranged forces of the Born charges. A mode's diffusivity sums its couplings to the others by the heat flux, and we gave that sum's delta function a Gaussian's standard deviation of 1.5 to 1.6 meV, which is four spacings of the lower half of the modes. The modes have Bose–Einstein statistics, and the structure is frozen at every temperature. Anharmonicity, the long free paths of sound waves, any electrons' heat and a film's interfaces are left out.", "known_error": "It usually reads low, and it failed its check on films. For about 55 bulk oxide glasses at room temperature, it gave a median 0.8 of the measured value, and 0.65 to 1.1 for eight in ten. About a quarter of those were measured as diffusivities, which we multiplied by our own heat capacities. For 19 oxide and nitride films the median was 0.8 too, but that range was 0.5 to 1.6, and it predicted the changes between one laboratory's films no better than assuming none. In–Zn and In–Ga–Zn oxides read 0.45 to 0.75, and no oxide of Hf or Zr could be checked. Other temperatures are nearly unchecked, and the cold values can be much lower still, as Si₃N₄'s was at 100 K.", "numerical_tests": "In tests on three to fourteen oxide cells each, other k-points, a higher cutoff or HSE06 moved the value at 300 K by under 2%. Twice the atoms moved Al₂O₃'s by 2%, and SiO₂'s by −1 ± 8%. VASP's force constants, with our own sum, agreed within 3% in two cells.", "cautions": ["Some of these results are doubtful; see the notes after them."], "at_300_k_w_per_m_k": 0.666, "its_standard_error_over_the_cells": 0.02, "by_cell_at_300_k_w_per_m_k": {"1": 0.659, "2": 0.584, "3": 0.75, "4": 0.629, "5": 0.704, "6": 0.672}, "thermal_diffusivity_at_300_k_mm2_per_s": 0.372, "by_temperature_w_per_m_k": {"100 K": 0.359, "150 K": 0.478, "200 K": 0.561, "250 K": 0.621, "300 K": 0.666, "400 K": 0.73, "500 K": 0.772, "600 K": 0.8}, "notes_on_the_results": {"cautions": ["In cells 1, 2 and 5, some interpolated modes away from Γ are imaginary, and are left out."]}}, "minimum_thermal_conductivity": {"method": "Cahill and Pohl's formula, for comparison, with the speeds of sound from Voigt's averages of VASP's r²SCAN+rVV10 elastic constants. For those a learned potential proposed how the ions follow a strain.", "known_error": "For about 75 oxides and nitrides, the value at 300 K was a median 1.0 times the measured one, and 0.7 to 1.6 for eight in ten. Such cells' Young's moduli average about a fifth under the measured ones, so the speeds are probably a tenth low.", "longitudinal_and_transverse_speeds_km_per_s": [4.83, 2.83], "at_300_k_w_per_m_k": 0.93, "at_high_temperature_w_per_m_k": 1.0}, "thermodynamics": {"method": "Our harmonic sums over the same r²SCAN+rVV10 modes of our DFT code, at constant volume.", "known_error": "They weren't checked against measurements. They leave out anharmonicity, expansion, the glass transition and the configurational entropy.", "heat_capacity_j_per_g_k": {"100 K": 0.266, "150 K": 0.396, "200 K": 0.504, "250 K": 0.594, "300 K": 0.67, "400 K": 0.788, "500 K": 0.87, "600 K": 0.927}, "vibrational_entropy_at_300_k_j_per_k_and_mole_of_atoms": 15.4, "zero_point_energy_mev_per_atom": 104.0}, "vibrations": {"method": "Our sums over the same harmonic r²SCAN+rVV10 modes and Allen–Feldman diffusivities of our DFT code, with the cells pooled. A participation ratio is 1 where all atoms share a mode's energy equally.", "known_error": "They weren't checked against measurements. In four cells of various glasses, VASP's wavenumbers agreed within about 5 cm⁻¹ (root mean square). So small a cell describes the lowest band poorly, and overstates a localised mode's participation ratio.", "columns": ["per cent of the modes", "their mean diffusivity in mm²/s", "per cent of the conductivity at 300 K", "their mean participation ratio at Γ", "per cent of the infrared intensity at Γ, by the Born charges of every cell"], "by_wavenumber_per_cm": {"0 to 100": [7.8, 0.686, 23.7, 0.32, 0.3], "100 to 200": [13.5, 0.484, 28.1, 0.37, 1.6], "200 to 300": [12.0, 0.368, 17.6, 0.4, 2.7], "300 to 400": [10.9, 0.321, 12.4, 0.4, 3.6], "400 to 500": [9.8, 0.28, 8.5, 0.39, 7.0], "500 to 600": [6.5, 0.166, 2.8, 0.29, 3.8], "600 to 700": [6.1, 0.182, 2.3, 0.23, 3.4], "700 to 800": [5.8, 0.198, 2.0, 0.25, 3.6], "800 to 900": [4.3, 0.102, 0.6, 0.18, 4.9], "900 to 1000": [4.6, 0.074, 0.3, 0.12, 10.2], "1000 to 1100": [6.7, 0.166, 0.8, 0.15, 20.7], "1100 to 1200": [4.9, 0.196, 0.5, 0.14, 13.3], "1200 to 1300": [2.3, 0.128, 0.1, 0.08, 6.2], "1300 to 1400": [2.4, 0.126, 0.1, 0.06, 9.1], "1400 to 1500": [2.0, 0.201, 0.1, 0.06, 7.6], "1500 to 1600": [0.4, 0.078, 0.0, 0.03, 1.4], "1900 to 2000": [0.1, 0.033, 0.0, 0.02, 0.3]}}, "dielectric_response": {"method": "Perturbation theory in r²SCAN+rVV10 by our DFT code, on a shifted 2×2×2 mesh, with the ions' part from the harmonic modes at Γ. One soft mode can dominate that part in a cell, so these are medians over every cell.", "known_error": "These weren't themselves checked against measurements. In 356 oxide cells both constants were a median 2% above those of a method in VASP, whose static constant erred by about 25% against measured oxides. That one was 1.6 to 1.8 times too high for five of nine films with much La or Zr, and only 0.4 to 0.6 of the four highest measured constants, those of Nb₂O₅, SrTa₂O₆, LaLuO₃ and a bismuth borate.", "electronic_dielectric_constant": 2.4, "static_dielectric_constant": 5.97, "mean_born_charges_e": {"B": 2.19, "Ca": 2.34, "La": 3.76, "O": -1.68, "Si": 3.25}}, "notes_on_the_results": {"caution": ["In these cells, as last relaxed in r²SCAN+rVV10 by our DFT code, boron has only two neighbours within 2 Å at 1 of 66 sites. The learned potential's fast quench often leaves such atoms, which a real glass needn't have. In r²SCAN+rVV10, cells with them typically have a harmonic mode at 1,800 to 2,100 cm⁻¹, which cells without them lack."]}, "run_times": ["r²SCAN+rVV10 relaxation, perturbation theory with a field and Allen–Feldman sums in our DFT code, 6 runs (98 to 100 atoms): 318 to 488 s each on 16 vCPUs (AMD EPYC)."]}